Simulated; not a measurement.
{"formula": "C22H34Cu2I2O4S4", "space_group": "C2/m", "property": "point defect", "of": {"defect": "O vacancy"}, "method": {"name": "r²SCAN+rVV10 supercell at one k-point, searched from several starting structures in PBEsol, corrected for its size, and set against HSE06's band edges", "program": "VASP 6.6.1, with our DFT code for the band edges and the permittivity, and pydefect 0.10.1 for the correction", "known_error": "Seven anion vacancies' levels were 0.6 eV from measured ones on average; formation energies were 0.5 eV off for Schottky and Frenkel pairs, nearly all in halides, and a like calculation of neutral oxygen vacancies was 0.8 eV off."}, "notes": ["Charges from +2 to −2 were calculated, in a supercell of 136 atoms whose images lie 10.2 Å apart. There, at one mean-value k-point, away from Γ, VASP relaxed 14 defect structures with PBEsol, and then, with r²SCAN+rVV10, the best at each charge that the defect held. A relaxation stops, often at its first step in the second functional, once it is predicted to gain under 4 meV more in the first or 8 meV in the second, and that gain is counted. One that runs out of steps may have up to 50 meV left. The size correction (after Kumagai and Oba) uses a static permittivity of 3.4 to 3.9 by axis.", "Only the nearest neighbours are listed, so longer bonds may be left out.", "The remaining notes are on the crystal's structure and ground state.", "r²SCAN binds monovalent Cu in halides too weakly against divalent Cu and the metal, by 0.3 to 0.5 eV for each Cu atom in our tests against measurement. So it makes the real CuCl, CuBr and CuI unstable, and halides with less Cu too stable.", "r²SCAN+rVV10 puts Cu's and Ag's filled d levels too high, so such a compound's gap is typically 0.6 to 1.1 eV too narrow, and can close."], "caution": "Some of these results are doubtful; see the notes after them.", "structure": {"cell": {"a": 8.159, "b": 18.673, "c": 9.286, "beta": 106.4}, "sites": [["Cu", "4i", 0.1692, 0, 0.5552], ["H", "4g", 0, 0.3685, 0], ["H", "8j", 0.0825, 0.1491, 0.1324], ["H", "8j", 0.0846, 0.3668, 0.7806], ["H", "8j", 0.102, 0.4439, 0.6772], ["H", "8j", 0.0769, 0.1559, 0.627], ["H", "8j", 0.1932, 0.1954, 0.0208], ["H", "8j", 0.2156, 0.2389, 0.3716], ["H", "8j", 0.159, 0.2628, 0.7567], ["H", "8j", 0.2095, 0.1305, 0.8027], ["C", "4g", 0, 0.4267, 0], ["C", "8j", 0.01, 0.4624, 0.8708], ["C", "8j", 0.0252, 0.418, 0.7414], ["C", "8j", 0.0806, 0.1972, 0.0637], ["C", "8j", 0.2361, 0.265, 0.272], ["C", "8j", 0.2087, 0.1578, 0.6984], ["O", "8j", 0.086, 0.2608, 0.1493], ["S", "8j", 0.1765, 0.3974, 0.4017], ["I", "4i", 0.0266, 0, 0.2598]], "relaxed_in": "r²SCAN+rVV10", "starting_structure": "a measured one from the Crystallography Open Database"}, "values": {"stable_charges": null, "transition_levels": null, "formation_energy_with_fermi_level_at_valence_band_top_eV": null, "formation_energy_with_fermi_level_in_mid_gap_eV": null}, "ground_state": {"method": "r²SCAN+rVV10", "program": "our DFT code", "energy_above_hull_meV_per_atom": 147, "magnetic_order": "none"}, "notes_on_the_results": {"notes": ["The band edges are HSE06's, by our DFT code, 3.6 eV apart. Aligned by the mean electrostatic potential, HSE06's valence-band top lies 0.68 eV below r²SCAN+rVV10's, and its conduction-band bottom 0.36 eV above r²SCAN+rVV10's, whose gap is 2.54 eV with the supercell's settings. These values leave out spin–orbit coupling, which narrows the ground state's gap by 0.05 eV. Unless it is said below, a deep level stays put while those edges move, so its depth changes by that edge's shift.", "The defect's levels aren't settled, since at a charge of +2 a run didn't finish or didn't settle, and at a charge of −2 the whole cell rearranged. Started from the same rearrangement, the perfect supercell gains nothing that matters in PBEsol, so the rearrangement is the defect's own, and reaches too far for this cell.", "The study goes on without counting those runs of the defect, so none of the numbers below is settled. That leaves no calculated state at a charge of +2, though one there may be stable. It may lie far lower, so any formation energy below may be far too high, and any charge beyond those that were calculated is a guess. As the Fermi level rises through the gap, the defect's charge goes from 0 to −2. (0/−2) lies 3.31 eV above the valence-band top and 0.28 eV below the conduction-band bottom. It takes more than one electron at once, but there the charge −1 lies 0.03 eV higher, so near that a negative U isn't shown.", "At a charge of 0, one H atom nearby moves 2.4 Å, into the empty site, and then has 1 C at 1.09 Å, while one other H atom moves 2.3 Å, and two C have formed a bond of 1.54 Å. At a charge of −2, one H atom nearby moves 2.2 Å, into the empty site, and then has 1 C at 1.10 Å, while 2 other H atoms move 1.4 to 2.0 Å, and two C have formed a bond of 1.55 Å.", "Formation energy, not settled: −1.08 eV with the Fermi level in mid-gap (−1.08 eV at the valence-band top and −1.64 eV at the conduction-band bottom), with a chemical potential, counted from the element at 0 K, of −2.63 eV for O, in equilibrium with elemental C, solid CH₄ from the Materials Project and solid (H₃O)I·2H₂O (structure by analogy). By these energies the crystal can't form from H₂, I₂ and O₂ at 1000 K and 1 bar (−0.71 eV for H, −1.06 eV for I and −1.10 eV for O), so, of the growths that its competing phases allow, the one that needs the least of those gases is taken, whether or not it is the best. Where the energy is below zero, the defect would form until it had moved the Fermi level. These energies put the crystal 147 meV per atom above its competing phases of other formulas, so it is taken as level with them, which narrows the chemical potentials' range or fixes them.", "At a charge of −2 the defect can capture a hole from the valence-band top, which frees 3.28 eV. Its luminescence isn't settled, since its levels aren't, so these numbers are only for information. The atoms then move, by 5.7 amu^½ Å in mass-weighted distance, and give 0.96 eV to phonons, so the emission peaks at 2.32 eV. By the forces that set off that motion, the phonons' mean energy is 24 meV, and so the Huang–Rhys factor is 40. That makes the band 0.36 eV wide at half its height in the cold, and 0.54 eV at 300 K. The two states' parabolas cross 1.4 eV up, which is the classical barrier to capture without light. Any error in HSE06's gap passes into these energies. This capture is at the level (−1/−2), 3.28 eV above the valence-band top and 0.31 eV below the conduction-band bottom. That isn't among the levels above, since the state at a charge of −1 misses being stable by 0.03 eV where it comes nearest. In that state, with one unpaired electron, one H atom nearby moves 2.2 Å, into the empty site, and then has 1 C at 1.10 Å, while 2 other H atoms move 1.3 to 2.0 Å, and two C have formed a bond of 1.55 Å.", "At a charge of +2 and −2 at least one starting structure didn't settle, or rearranged the whole cell, and is left out. That near the conduction-band bottom, and at so high a charge, (0/−2) may not lie in the gap at all, given the error of the correction for the cell's size.", "These further numbers aren't settled. Another state at a charge of −2 isn't counted, since the whole cell rearranged. If it is counted, then by r²SCAN+rVV10's own states, at 0, −1 and −2, (0/−2) lies 0.57 eV below the conduction-band bottom."]}, "run_times": {"this_property": ["Our DFT code, r²SCAN single point, 2 runs (68 atoms): 10 s (20 k-points) and 17 s (60 k-points) on 16 vCPUs (AMD EPYC).", "Our DFT code, r²SCAN single point with band energies, 4 runs (68 atoms): from 12 s (20 k-points, bands at 10 k-points) to 24 s (20 k-points, bands at 31 k-points) on 16 vCPUs, summing to 70 s.", "Our DFT code, HSE06 single point with band energies (68 atoms, 20 k-points, bands at 1 k-point): 4.9 min on 32 vCPUs (Intel Xeon).", "Our DFT code, r²SCAN DFPT Γ-point phonons, permittivity and Born charges with their ground state (68 atoms, 24 k-points, further k-points of its own for the field's response): 6.0 min on 16 vCPUs (Intel Xeon).", "pydefect, finite-size charge corrections, 19 runs: 2 to 3 s each on 4 vCPUs, summing to 43 s.", "Its runs, timed or not, include those on the perfect crystal, and any on an element, but not those behind its hull of competing phases."]}}